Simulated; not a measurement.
{"material": "amorphous SiO₂/largely crystalline HfO₂ with an oxide layer of 75% Na and 25% Mo", "family": "dipole layers between amorphous silica and largely crystalline hafnia", "design": {"dopant": "Na", "codopant": "Mo", "share": 25}, "added_cations_1e14_per_cm2": {"Mo": 1.81, "Na": 5.44}, "method": "Learned potentials made this structure. NEP89 quenched the two films, and PET-MAD relaxed them, and then, with every mass set to 25 u, melted the middle of the stack at 5000 K, held it at 3200 K for 4.5 ps, cooled it to 1400 K in 9 ps and then to 100 K, and relaxed it. r²SCAN at 500 eV (PAW, Γ point, dipole correction) then relaxed it for up to 12 steps, towards 0.12 eV/Å. Atoms tagged 0 stayed where the potentials put them, and those tagged 2 moved as one body. The undoped stacks' and crystalline oxides' values were calculated beforehand in the DFT code, with the same PAW files. A threshold shift is the vacuum step of a blank, which is the same stack with a layer of HfO₂, less this stack's.", "check_against_measurements": "This method missed its check: for six elements, differences between mean shifts were 0.32 V off, where 0.25 was allowed and predicting no change gives 0.44. That supports a large change's direction, and not its size. The other quantities are unchecked. No measured shift was compared for Mo. No measured shift was compared for Na.", "limits": "There is no silicon channel, gate metal or fixed charge, and the layer was put at the interface by hand. The potentials have no explicit long-range electrostatics. PET-MAD's energies favour large dipoles more than r²SCAN's do, so it probably exaggerates differences between layers. The slab's free faces can set its gap. The melt's height is fixed by an assumed volume for each oxide, which the added thickness mostly repeats.", "note": "This is one small glass. Its step scatters from glass to glass by 0.6 to 1.2 V, depending on the layer, so only the mean of many is a prediction. A state's shares are as the DFT code divides it among the atoms, and another division would give other shares.", "zero_of_the_shifts": "The blank only adds HfO₂ to HfO₂, which should shift nothing, yet its vacuum step lies 0.26 ± 0.05 V from that of the stack with no layer, for an unknown cause. So the zero of these shifts is unsure by about that much, and those from the blank were mostly more negative than the measured ones.", "threshold_shift_of_all_cells_V": {"mean": -1.388, "standard_error": 0.07, "cells": 127, "mean_from_the_stack_with_no_layer": -1.122}, "r2SCAN": {"vacuum_step_hafnia_less_silica_eV": -0.426, "slab_gap_eV": 3.091, "highest_filled_state_shares": {"O": 0.94, "Si": 0.0, "Hf": 0.05, "Na": 0.01, "Mo": 0.0}, "lowest_empty_state_shares": {"O": 0.41, "Si": 0.0, "Hf": 0.04, "Na": 0.01, "Mo": 0.53}, "threshold_shift_V": -1.573, "largest_force_left_eV_per_angstrom": 0.32, "dopants": {"Mo": {"effective_coordination_number": 4.05, "oxygen_bond_angstrom": 1.807, "share_of_its_oxygens_on_Si": 0.11, "share_of_its_oxygens_on_Hf": 0.44}, "Na": {"effective_coordination_number": 4.19, "oxygen_bond_angstrom": 2.395, "share_of_its_oxygens_on_Si": 0.26, "share_of_its_oxygens_on_Hf": 0.57}}, "Si_O_Si_bridges": 47, "oxygens_on_one_Si": 2, "O_O_bonds": 0}, "HSE06_on_that_structure": {"vacuum_step_hafnia_less_silica_eV": -0.528, "slab_gap_eV": 4.239}, "structure_from_the_learned_potentials": {"cell_angstrom": [10.5, 10.5, 29.0], "elements": "O O O O Si O O Si O O O Si O O Si O O Si O O O O O O O O O O Si O Si O Si O O Si O Si O O O O Si O Si O O Si O O Si Si Si O O Si O O O O O Si Si O Si Si O Si Si Si O O O O O O O O O O O Hf Hf O Hf Hf O O O O O O O O O O O O O Hf O Hf O Hf O O O Hf O O O O Hf O O O O O Hf O Hf O Hf Hf Hf Hf Hf Hf Hf Hf O O O Hf Hf O O Hf O O O Hf O Hf Na Na Na Na O O O Mo O O O O Mo O Na O Na", "tags": "10111101010011110011001101001001100010001001010101010111000000010100100111211111222121211122212122222212121112221111221211211111212212222222111211111111111111111", "positions_angstrom": [[1.185, 1.856, 10.086], [8.316, 8.392, 5.544], [4.209, 4.044, 11.856], [0.89, 0.132, 12.071], [1.178, 1.693, 11.717], [8.825, 4.613, 12.478], [6.318, 6.711, 5.366], [4.125, 2.394, 11.674], [1.421, 1.264, 5.62], [6.48, 0.452, 10.599], [6.534, 1.057, 6.045], [5.37, 5.598, 6.058], [4.454, 9.402, 10.398], [4.478, 5.091, 9.587], [8.977, 7.6, 10.912], [10.467, 2.628, 12.25], [9.181, 1.003, 5.686], [1.27, 0.757, 8.917], [7.295, 0.239, 13.344], [7.887, 2.276, 11.768], [0.269, 9.429, 5.82], [5.67, 9.144, 5.852], [8.186, 7.155, 12.257], [3.249, 7.397, 9.256], [2.613, 5.385, 7.661], [6.509, 5.273, 11.418], [7.86, 4.992, 8.222], [8.038, 2.604, 7.403], [4.926, 5.316, 11.116], [3.978, 0.631, 5.821], [2.709, 4.539, 6.276], [9.278, 6.28, 10.047], [3.665, 8.032, 10.697], [3.137, 3.019, 6.574], [5.168, 0.045, 8.118], [8.206, 8.943, 8.445], [1.204, 9.79, 9.637], [0.126, 0.5, 6.203], [1.202, 4.577, 5.684], [2.591, 0.856, 7.99], [2.636, 2.111, 12.278], [9.595, 8.329, 7.866], [6.825, 8.054, 6.127], [4.921, 6.133, 15.546], [2.78, 1.459, 6.489], [4.226, 1.62, 10.214], [8.992, 4.563, 5.882], [7.572, 5.657, 12.612], [10.44, 6.802, 5.892], [5.355, 1.824, 12.55], [10.389, 5.257, 6.365], [1.063, 9.301, 11.173], [3.793, 6.082, 8.501], [10.352, 8.266, 11.466], [9.377, 3.677, 10.047], [6.796, 1.084, 12.118], [3.939, 5.173, 5.389], [8.042, 10.459, 7.879], [7.034, 8.044, 7.756], [0.086, 0.824, 7.816], [4.993, 6.322, 7.458], [9.786, 8.22, 6.251], [7.77, 4.099, 6.872], [8.203, 8.727, 10.041], [9.235, 4.966, 9.091], [5.096, 0.268, 9.761], [6.305, 4.276, 6.214], [5.329, 0.082, 6.495], [9.112, 3.283, 11.596], [7.97, 1.132, 6.767], [10.423, 5.112, 7.999], [4.396, 6.82, 11.537], [1.298, 5.641, 14.942], [7.489, 1.784, 17.838], [5.736, 7.06, 23.58], [9.821, 7.08, 19.985], [7.722, 6.9, 16.109], [10.023, 1.576, 18.027], [4.576, 0.169, 20.003], [4.496, 9.047, 17.992], [8.499, 1.808, 21.818], [1.779, 8.805, 23.206], [4.365, 0.057, 22.107], [4.763, 6.997, 19.982], [9.612, 3.559, 22.107], [6.1, 5.262, 19.509], [5.777, 5.303, 21.624], [10.224, 5.749, 17.789], [7.258, 3.506, 19.724], [7.355, 8.878, 17.882], [8.178, 7.055, 23.632], [2.926, 0.056, 23.631], [3.25, 5.307, 21.819], [1.872, 7.252, 19.375], [0.485, 7.058, 23.578], [2.727, 3.496, 16.141], [5.736, 3.556, 23.582], [0.528, 8.805, 21.621], [2.927, 3.556, 23.634], [1.778, 5.306, 23.206], [8.178, 0.056, 23.63], [7.031, 8.805, 23.208], [0.337, 8.913, 14.782], [1.779, 1.804, 23.206], [2.129, 4.839, 18.245], [0.527, 5.307, 21.62], [9.805, 10.497, 19.994], [0.64, 8.754, 19.541], [7.194, 7.017, 19.502], [3.249, 1.808, 21.818], [8.501, 8.806, 21.817], [8.498, 5.307, 21.816], [8.539, 7.128, 17.992], [10.17, 3.582, 19.741], [5.106, 5.024, 17.745], [0.7, 1.128, 14.836], [8.177, 3.558, 23.634], [5.777, 1.798, 21.624], [3.396, 0.176, 18.308], [0.526, 1.797, 21.622], [3.661, 3.518, 17.877], [7.081, 0.065, 19.711], [7.029, 1.804, 23.208], [5.891, 8.743, 19.427], [0.968, 4.552, 16.409], [0.762, 5.599, 19.508], [0.719, 1.621, 19.561], [8.759, 3.374, 18.089], [4.364, 3.558, 22.11], [6.063, 1.826, 19.492], [2.927, 7.056, 23.632], [5.777, 8.804, 21.624], [9.025, 0.038, 16.135], [9.615, 0.057, 22.105], [7.03, 5.306, 23.208], [3.249, 8.806, 21.817], [0.486, 3.558, 23.576], [4.364, 7.058, 22.107], [5.737, 0.057, 23.58], [0.486, 0.057, 23.578], [1.871, 10.347, 19.643], [8.553, 10.497, 18.256], [2.395, 2.128, 18.696], [9.615, 7.057, 22.105], [3.58, 6.933, 17.89], [6.19, 1.51, 15.84], [7.926, 8.933, 14.597], [3.361, 4.785, 14.341], [6.943, 5.664, 14.039], [4.778, 1.694, 17.785], [7.594, 5.141, 17.82], [6.462, 5.472, 15.989], [9.944, 8.794, 17.913], [1.823, 10.18, 16.962], [9.713, 3.581, 16.323], [4.634, 3.549, 19.909], [0.347, 10.284, 15.837], [6.565, 3.743, 15.714], [0.538, 7.077, 13.566], [2.363, 8.42, 11.587], [9.147, 2.175, 14.595]]}, "structure_after_r2SCAN": {"cell_angstrom": [10.5, 10.5, 29.0], "elements": "O O O O Si O O Si O O O Si O O Si O O Si O O O O O O O O O O Si O Si O Si O O Si O Si O O O O Si O Si O O Si O O Si Si Si O O Si O O O O O Si Si O Si Si O Si Si Si O O O O O O O O O O O Hf Hf O Hf Hf O O O O O O O O O O O O O Hf O Hf O Hf O O O Hf O O O O Hf O O O O O Hf O Hf O Hf Hf Hf Hf Hf Hf Hf Hf O O O Hf Hf O O Hf O O O Hf O Hf Na Na Na Na O O O Mo O O O O Mo O Na O Na", "tags": "10111101010011110011001101001001100010001001010101010111000000010100100111211111222121211122212122222212121112221111221211211111212212222222111211111111111111111", "positions_angstrom": [[1.177, 1.879, 10.062], [8.316, 8.392, 5.544], [4.376, 3.996, 11.814], [0.909, 0.152, 12.062], [1.196, 1.708, 11.688], [8.775, 4.64, 12.448], [6.318, 6.711, 5.366], [4.162, 2.362, 11.665], [1.421, 1.264, 5.62], [6.522, 0.456, 10.547], [6.534, 1.057, 6.045], [5.37, 5.598, 6.058], [4.542, 9.36, 10.38], [4.408, 5.027, 9.545], [9.014, 7.617, 10.882], [10.466, 2.618, 12.243], [9.181, 1.003, 5.686], [1.27, 0.757, 8.917], [7.332, 0.185, 13.277], [7.885, 2.272, 11.758], [0.269, 9.429, 5.82], [5.67, 9.144, 5.852], [8.191, 7.148, 12.204], [3.274, 7.401, 9.248], [2.613, 5.385, 7.661], [6.606, 5.3, 11.035], [7.86, 4.992, 8.222], [8.038, 2.604, 7.403], [4.989, 5.282, 11.018], [3.978, 0.631, 5.821], [2.709, 4.539, 6.276], [9.3, 6.293, 10.019], [3.712, 8.016, 10.691], [3.137, 3.019, 6.574], [5.168, 0.045, 8.118], [8.206, 8.943, 8.445], [1.226, 9.805, 9.653], [0.126, 0.5, 6.203], [1.202, 4.577, 5.684], [2.591, 0.856, 7.99], [2.651, 2.152, 12.232], [9.595, 8.329, 7.866], [6.825, 8.054, 6.127], [5.104, 6.276, 15.483], [2.78, 1.459, 6.489], [4.237, 1.579, 10.207], [8.992, 4.563, 5.882], [7.489, 5.656, 12.376], [10.44, 6.802, 5.892], [5.357, 1.709, 12.54], [10.389, 5.257, 6.365], [1.106, 9.297, 11.195], [3.793, 6.082, 8.501], [10.38, 8.276, 11.414], [9.376, 3.684, 10.057], [6.824, 1.048, 12.066], [3.939, 5.173, 5.389], [8.042, 10.459, 7.879], [7.034, 8.044, 7.756], [0.086, 0.824, 7.816], [4.993, 6.322, 7.458], [9.786, 8.22, 6.251], [7.77, 4.099, 6.872], [8.207, 8.734, 10.033], [9.235, 4.966, 9.091], [5.124, 0.248, 9.751], [6.305, 4.276, 6.214], [5.329, 0.082, 6.495], [9.105, 3.288, 11.609], [7.97, 1.132, 6.767], [10.423, 5.112, 7.999], [4.453, 6.775, 11.478], [1.343, 5.332, 14.562], [7.572, 1.418, 17.236], [5.866, 6.666, 23.016], [9.952, 6.728, 19.387], [8.029, 6.441, 15.498], [10.069, 1.196, 17.496], [4.722, -0.218, 19.462], [4.626, 8.691, 17.459], [8.628, 1.415, 21.253], [1.908, 8.412, 22.642], [4.495, -0.337, 21.543], [4.878, 6.602, 19.406], [9.742, 3.165, 21.543], [6.17, 4.879, 18.966], [5.906, 4.91, 21.06], [10.247, 5.213, 17.286], [7.376, 3.129, 19.147], [7.455, 8.46, 17.296], [8.308, 6.661, 23.068], [3.056, -0.338, 23.066], [3.379, 4.913, 21.254], [1.99, 6.828, 18.847], [0.615, 6.665, 23.014], [2.907, 3.2, 15.544], [5.866, 3.162, 23.018], [0.658, 8.411, 21.057], [3.056, 3.162, 23.07], [1.908, 4.912, 22.642], [8.307, -0.338, 23.066], [7.16, 8.412, 22.643], [0.644, 8.386, 14.395], [1.908, 1.41, 22.642], [2.187, 4.371, 17.733], [0.656, 4.913, 21.056], [9.937, 10.077, 19.397], [0.858, 8.413, 18.926], [7.312, 6.621, 18.959], [3.379, 1.414, 21.254], [8.63, 8.412, 21.253], [8.628, 4.914, 21.252], [8.686, 6.727, 17.487], [10.28, 3.171, 19.215], [5.169, 4.579, 17.222], [1.02, 0.553, 14.815], [8.307, 3.164, 23.07], [5.906, 1.404, 21.06], [3.507, -0.214, 17.868], [0.656, 1.404, 21.058], [3.74, 3.104, 17.309], [7.193, -0.318, 19.141], [7.159, 1.411, 22.644], [6.011, 8.347, 18.865], [1.065, 4.084, 15.88], [0.856, 5.201, 18.975], [0.809, 1.229, 19.013], [8.883, 2.999, 17.54], [4.493, 3.164, 21.546], [6.176, 1.466, 18.921], [3.056, 6.662, 23.068], [5.907, 8.41, 21.06], [9.169, -0.518, 15.615], [9.745, -0.336, 21.541], [7.159, 4.912, 22.644], [3.379, 8.413, 21.253], [0.616, 3.164, 23.012], [4.494, 6.664, 21.543], [5.866, -0.336, 23.016], [0.615, -0.337, 23.014], [2.034, 10.029, 19.289], [8.622, 10.123, 17.706], [2.414, 1.67, 17.98], [9.744, 6.663, 21.541], [3.648, 6.63, 17.356], [6.109, 1.364, 15.183], [7.514, 8.618, 14.543], [3.552, 4.986, 14.079], [6.505, 5.656, 13.582], [4.862, 1.301, 17.247], [7.623, 4.792, 17.26], [6.51, 5.259, 15.593], [10.039, 8.377, 17.331], [1.859, 9.364, 16.868], [9.769, 3.15, 15.732], [4.736, 3.129, 19.359], [0.492, 9.613, 15.578], [6.408, 3.613, 15.047], [-0.255, 6.496, 13.718], [2.433, 8.456, 11.567], [9.31, 1.402, 14.292]]}, "run_times": ["melt and quench of 2 cells with the learned potential PET-MAD, 64 runs (161 atoms): 1,928 to 7,036 s each on 4 vCPUs (AMD EPYC, Intel Xeon).", "r²SCAN relaxation, 127 runs (161 atoms): 103 to 718 s each on 16 vCPUs (AMD EPYC, Intel Xeon).", "HSE06 single point, 4 runs (161 atoms): 745 to 790 s each on 16 vCPUs (AMD EPYC, Intel Xeon)."]}